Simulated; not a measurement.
{"formula": "Mn2Fe5", "space_group": "P-1", "property": "magnetic moments under pressure", "method": {"name": "r²SCAN, from cells of slightly less and more volume with the shape and atoms relaxed, at 0 K", "program": "dft", "known_error": "In our tests of r²SCAN on three strongly magnetic metals, the net moment's fall with pressure was within 12% of the measured one in two of them, but three times too small in YFe₂, and in 29 crystals whose d ln m/d ln V was 1 or more, another meta-GGA found no magnetic order in half, and typically differed by a factor of two in the rest."}, "notes": ["The remaining notes are on the crystal's structure and ground state.", "r²SCAN puts the magnetic metals Cr, Fe and Co too low in energy beside many of their compounds, so one that has been made can seem unstable, most of all where that element is among its competing phases.", "r²SCAN can give a metal moments that are too large, or that the real one lacks, and can choose the wrong order."], "values": {"log_moment_slope_with_log_volume": 0.78, "hydrostatic_bulk_modulus_GPa": 121}, "structure": {"cell": {"a": 4.758, "b": 6.108, "c": 6.366, "alpha": 89.97, "beta": 97.79, "gamma": 108.83}, "sites": [["Mn", "2i", 0.0047, 0.2529, 0.0025], ["Mn", "2i", 0.2876, 0.3182, 0.418], ["Fe", "2i", 0.1563, 0.5385, 0.7091], ["Fe", "2i", 0.1512, 0.0394, 0.7113], ["Fe", "2i", 0.2734, 0.8226, 0.425], ["Fe", "2i", 0.4427, 0.1034, 0.1412], ["Fe", "2i", 0.4465, 0.6202, 0.1423]], "relaxed_in": "r²SCAN", "starting_structure": "a calculated one from the Alexandria database"}, "ground_state": {"method": "r²SCAN", "program": "dft", "energy_above_hull_meV_per_atom": 112, "magnetic_order": "ferrimagnetic"}, "notes_on_the_results": {"notes": ["With 2% less and more volume (steps of 0.02 in ln V), and the shape and atoms relaxed, in the same magnetic order, the pressure changes by +2.54 and −2.30 GPa, which is a bulk modulus of 121 GPa. Each 1% of volume changes a by 0.35%, b by 0.42% and c by 0.25%, and the angles too.", "The integral of the spin density's size, which is 3.11 μB per atom, changes by −1.58% when squeezed and by +1.53% when stretched, so d ln m/d ln V is 0.78. The net moment changes by −0.146 and +0.150 μB per formula unit."]}, "run_times": {"this_property": ["r²SCAN relaxation in a fixed cell, 11 runs (14 atoms, 540 k-points, spin-polarised): from 40 s (1 step) to 4.0 min (4 steps) on 16 vCPUs, summing to 21 min."]}}